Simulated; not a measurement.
{"material": "amorphous As₂₆Se₇₄", "nominal_atomic_percent": {"As": 26.0, "Se": 74.0}, "how_its_cells_were_made": "A learned potential (a NEP) cooled 6 melts of about 100 atoms (starting temperature 1200 K) at 0.7 K/ps, under 0.3 GPa, and another, PET-MAD, annealed them. VASP, in r²SCAN+rVV10 without spin, then relaxed each glass's atoms and volume at 0 K. The melts were cooled under a load, which was chosen to bring six trial glasses near their measured densities. So fast a quench leaves more disorder than a real glass has, and the composition may really crystallise or unmix.", "cell": "Number 2 of 6. One cell's values scatter about the glass's.", "atoms_in_the_cell": {"As": 26, "Se": 74}, "structure": {"method": "A learned potential's quench, last relaxed in r²SCAN+rVV10 by our DFT code.", "cubic_cell_side_angstrom": 14.401, "positions_angstrom": {"As": [[10.65, 8.09, 1.44], [6.09, 4.87, 0.38], [7.01, 12.16, 11.5], [3.69, 11.82, 2.59], [11.31, 5.1, 7.04], [2.59, 5.92, 7.07], [13.42, 13.31, 6.5], [10.77, 12.95, 2.01], [13.1, 2.26, 5.8], [0.98, 1.4, 3.13], [4.42, 4.61, 11.49], [12.41, 12.0, 10.46], [13.33, 7.6, 3.8], [2.88, 6.78, 1.67], [13.49, 0.59, 0.0], [13.23, 11.89, 13.81], [13.76, 8.03, 0.12], [8.28, 2.47, 5.07], [13.77, 7.45, 7.61], [8.05, 1.81, 14.13], [2.17, 7.58, 12.11], [2.34, 14.36, 8.73], [6.4, 8.67, 9.79], [5.08, 11.19, 8.2], [6.12, 3.26, 8.36], [2.39, 12.15, 6.08]], "Se": [[6.33, 5.51, 5.63], [7.11, 7.6, 2.12], [13.28, 2.86, 0.83], [8.21, 6.96, 5.57], [1.34, 8.57, 8.51], [4.68, 9.44, 6.57], [3.32, 0.72, 3.26], [10.28, 13.21, 10.31], [9.14, 12.9, 12.35], [12.12, 10.42, 8.61], [7.29, 13.38, 2.88], [11.96, 2.12, 11.72], [13.88, 8.97, 5.74], [7.52, 8.7, 4.17], [5.28, 7.54, 7.89], [6.34, 1.04, 5.34], [2.78, 7.36, 5.15], [2.93, 0.08, 6.41], [8.58, 12.21, 1.22], [3.86, 13.87, 1.35], [9.31, 5.23, 8.36], [4.27, 8.56, 2.71], [4.19, 14.19, 11.45], [6.2, 5.12, 9.91], [11.23, 8.76, 3.72], [1.49, 11.6, 11.84], [12.27, 11.1, 1.45], [9.07, 6.35, 1.78], [6.85, 4.0, 3.89], [12.05, 10.48, 12.26], [7.36, 13.77, 6.69], [2.54, 5.82, 10.54], [14.34, 13.94, 2.03], [3.35, 3.83, 6.06], [10.87, 4.04, 12.69], [0.46, 8.64, 10.7], [3.72, 2.92, 8.21], [6.71, 9.99, 12.63], [11.45, 12.02, 7.05], [0.39, 8.84, 2.21], [5.13, 6.3, 13.02], [9.13, 3.12, 1.43], [8.67, 3.43, 12.37], [11.13, 0.03, 0.13], [12.0, 0.22, 5.08], [0.31, 12.15, 4.84], [1.76, 5.81, 3.62], [12.51, 3.88, 4.09], [0.26, 5.34, 6.81], [4.26, 10.15, 0.93], [5.75, 13.46, 13.12], [4.42, 10.07, 10.22], [11.47, 2.77, 7.49], [0.66, 6.28, 13.49], [0.51, 3.04, 9.74], [4.24, 4.8, 1.93], [8.31, 0.68, 8.36], [8.79, 9.36, 13.49], [9.46, 1.54, 3.12], [14.2, 2.73, 11.97], [10.78, 7.76, 10.63], [5.85, 11.82, 3.84], [1.0, 10.82, 14.02], [0.11, 0.96, 8.74], [1.69, 12.02, 8.42], [2.03, 13.88, 12.27], [7.41, 10.48, 8.57], [1.17, 2.98, 1.3], [9.36, 7.33, 12.46], [12.29, 6.36, 1.06], [6.59, 1.37, 9.8], [9.44, 7.56, 8.71], [5.75, 2.59, 14.07], [10.51, 4.94, 4.73]]}}, "density": {"method": "The volume that VASP's r²SCAN+rVV10 gave after the learned potential's quench.", "known_error": "It was about 4% under the measured density in 32 chalcogenide glasses and films.", "g_per_cm3": 4.33}, "thermal_conductivity": {"method": "Calculated by the harmonic theory of Allen and Feldman, in r²SCAN+rVV10 without spin, by our plane-wave PAW DFT code. That relaxed the cell's atoms again at its volume, to 0.003 eV/Å, and found its force constants by perturbation theory, at 300 eV and Γ. They were interpolated to 4×4×4 wavevectors, with the long-ranged forces of the Born charges. A mode's diffusivity sums its couplings to the others by the heat flux, and we gave that sum's delta function a Gaussian's standard deviation of 0.37 meV, which is four spacings of the lower half of the modes. The modes have Bose–Einstein statistics, and the structure is frozen at every temperature. Anharmonicity, the long free paths of sound waves, any electrons' heat and a film's interfaces are left out.", "known_error": "It usually reads low, and it failed its check on changes. For about 35 chalcogenide glasses and films at room temperature, it gave a median of about 0.75 of the measured value, and 0.6 to 1.15 for eight in ten. Most bulk selenides read about 0.7, as did Ge₂Sb₂Te₅, the best-measured film, while one laboratory's films and two Te-rich glasses mostly read high. It followed the changes among bulk Ge–Ga–Se glasses, but among like tellurides it did worse than assuming none. Other temperatures are unchecked, and many such glasses soften or crystallise below 600 K.", "cautions": ["Some of these results are doubtful; see the notes after them."], "at_300_k_w_per_m_k": 0.151, "along_x_y_and_z_at_300_k_w_per_m_k": [0.166, 0.124, 0.163], "by_temperature_w_per_m_k": {"100 K": 0.136, "150 K": 0.144, "200 K": 0.148, "250 K": 0.15, "300 K": 0.151, "400 K": 0.152, "500 K": 0.152, "600 K": 0.153}, "notes_on_the_results": {"cautions": ["In this cell, some interpolated modes away from Γ are imaginary, and are left out."]}}, "dielectric_response": {"method": "Perturbation theory in r²SCAN+rVV10 by our DFT code, on one shifted k-point, with the ions' part from the harmonic modes at Γ. One soft mode can dominate that part in a cell.", "known_error": "These weren't checked against measurements, and defect levels in a quenched cell's gap can inflate them. In 99 chalcogenide cells the electronic constant was a median 6% above that of a method in VASP, and the static one 9%.", "electronic_dielectric_constant": 7.82, "static_dielectric_constant": 9.94, "mean_born_charges_e": {"As": 1.68, "Se": -0.59}}, "run_times": ["r²SCAN+rVV10 relaxation, perturbation theory with a field and Allen–Feldman sums in our DFT code (100 atoms): 1,210 s on 16 vCPUs (AMD EPYC)."]}